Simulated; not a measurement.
{"title": "Selective deposition: MoO₂Cl₂ [dichlorodioxomolybdenum] on a layer of the inhibitor BuNH₂ [butylamine] on amorphous Si₃N₄ with 4.3 NH₂ and 4.3 NH per nm²", "layer": {"each_molecule_binds_by": "BuNH₂ → C₄H₁₁N*", "note": "The layer is taken as given here, whether or not it would form and last at a process's temperature."}, "notation": "A star marks what is bound to the surface, and an inhibitor's group is written as its formula in square brackets.", "series": [{"series": "Selective deposition: MoO₂Cl₂ [dichlorodioxomolybdenum] on a layer of BuNH₂ [butylamine] on each surface", "what_changes": "the surface"}, {"series": "Selective deposition: each precursor on a layer of BuNH₂ [butylamine] on amorphous Si₃N₄ with 4.3 NH₂ and 4.3 NH per nm²", "what_changes": "the precursor"}, {"series": "Selective deposition: MoO₂Cl₂ [dichlorodioxomolybdenum] on a layer of each inhibitor on amorphous Si₃N₄ with 4.3 NH₂ and 4.3 NH per nm²", "what_changes": "the inhibitor"}], "method": {"slab": "The slab was cut from a glass that learned NEP potentials quenched from the melt, and that r²SCAN+rVV10 relaxed to zero stress. Its lower part is held, and the cut bonds there are capped with H. The learned PET-MAD-S 1.6 annealed both the glass and the slab's top, and r²SCAN+rVV10 then chose among several forms. Learned potentials proposed the layer's packing. For this record DFT relaxed all but the 39 held atoms of the slab's 137 (Si₃₁C₈H₅₀N₄₈), in a periodic cell of 10.73 by 10.87 Å at 87° (1.16 nm²) that is 25 Å high. Those atoms and that height are the full layer's.", "dft": "Plane-wave PAW DFT, with a cutoff of 540 eV (around which the plane waves fade out), the Γ point alone, Gaussian smearing of 0.01 eV and a dipole correction. Each gas is one molecule in a box, at the same cutoff. Structures were converged on r²SCAN+rVV10's own forces, to 0.05 eV/Å, or at worst 0.1, unless a doubt says otherwise, by our optimiser, in which a learned potential only chooses the next point. Each energy is then a single point with a search for lower electronic states, magnetic ones included. The values in HSE06-D3(BJ), optB88-vdW and rev-vdW-DF2 are such single points on r²SCAN+rVV10's structures, and not those methods' own minima or saddles.", "search": "The structures were proposed by the potential PET-MAD (PET-MAD-S 1.6, learned from r²SCAN without spin), with D3(BJ) added. For binding, the whole precursor was dropped on the layer from up to 32 starts, and the lowest were briefly annealed with the layer. A reaction's own start counts as bound too, unless the potential's way in to it has a hump that would hinder it. A lower start behind such a hump is noted, or listed as a reaction if it binds by over 1.8 eV. Each search's energies count from the lowest, in DFT, of a few forms of the layer alone, among them any lower one that it had itself made. These reactions were searched, unless a note says otherwise: up to three sorts with the face itself, at the roomiest places that the layer leaves, and the likeliest of a few sorts of attack on the inhibitor. For each, the precursor was lowered into the layer from up to 32 starts, held with its bonds half made, and annealed. The lowest structures were climbed to saddles, or scanned along those bonds. Where the top was low, the precursor was also drawn back out by stages, to look for a higher point on its way in. DFT then converged the best path's top and its products, but didn't follow the path between them. A saddle has a negative curvature in DFT along the reacting bonds, and may have soft unstable motions besides. Where none was reached, the top is a structure that springs held, without the springs' energy, which can lie above or below the true saddle. Where the way in has a top too, the values are for the one whose free energy at 500 K is estimated to be higher, and each rate takes whichever is higher by its own method and temperature. A second learned potential also annealed some of the best structures, and its structure is used where DFT found that clearly lower. A lower pose or path, or another reaction altogether, may exist.", "warnings": "The optimiser's points go through the program's interface for dynamics, which can warn of a trajectory's energy whenever the search jumps to an unrelated structure. A real change of electronic state at a given structure shows against its single point, and is then listed as a doubt.", "states": "All of these are r²SCAN+rVV10's, unless a key names another method. An atom's number is its place in the cell, and a bonded neighbour is any atom within about 1.3 times the sum of the covalent radii, which at a saddle can be a mere contact. Energies count from the surface before the step, with any arriving gas far away. A slab's gap and edges are those of the whole thin slab at its k-points, surface states and underside included, so they aren't the material's own. The dipole is the whole cell's, and is positive where its positive end is on top. The room above a site is the mean distance to the inhibitors' nearest heavy atom from points 1.5, 3 and 4.5 Å above it, each counted up to 6 Å. Positions are those of the precursor and the atoms that hold it, with the vacuum along +z.", "rates": "Rates are by transition-state theory, from each named method's energies on r²SCAN+rVV10's structures, with a value for each temperature. The spread is the range of the methods' logarithms. rev-vdW-DF2 and optB88-vdW are close kin, so their agreement shows little. Gases are ideal, with their translation, rigid rotation, symmetry number and spin. Calculated vibrations are r²SCAN+rVV10's harmonic ones, of the whole molecule and of the surface's light atoms that it engages. A small imaginary one counts as real, and any under 50 cm⁻¹ is raised to that. Estimated vibrations come from a rule of ours, which turns a gas's rigid motions into soft vibrations and is fitted to calculated ones, so their prefactors are only typical ones. On 919 calculated states, most of them outside that fit, it misses the free energy's thermal part by 12% on average (about 13-fold in a rate at 280 °C), and by far more with bulky ligands, so it's shifted to match a like calculated state where there is one. Every site is taken to cover 0.2 nm², to match the calculated one, to ignore its neighbours and to trap each molecule that strikes it while it's empty. Desorption follows from that by detailed balance. “At once” marks a constant over kT/h, about 10¹³ s⁻¹, where this theory fails and no spread is given. A reaction's rate is how fast an unreacted site is converted for good, if that were its only reaction. A product can fall back until its by-product leaves, or until a further step uses it up, which is assumed to take a second. Only the time that a site spends unreacted is counted, so a rate can exceed that step's. The rate includes the wait for a molecule, so it can't exceed the collisions, and methods that all reach that limit may still differ on the barrier. Tunnelling, other conformers and a weakly bound molecule's free gliding are left out, so the spread isn't the whole error. These are single steps on an ideal face, and not rates of growth."}, "known_errors": ["This method's transition states missed our check against measurements: r²SCAN+rVV10 put 18 of 19, mostly of small molecules on silicon and metals, lower against the gas than experiments do, and was off by 0.38 eV on average (76% of their mean size, or 3.7 decades in a rate at 250 °C), and rev-vdW-DF2 by 0.30 eV (59%). A second check judged r²SCAN+rVV10's mean errors by pass marks that we fixed beforehand. Its measurements are mostly of small molecules, and its desorptions mostly of weakly bound ones, near 200 K. The 55 free-energy barriers to desorption from metals were 22% off, mostly too high, which passes, but is no better than guessing one value for all (rev-vdW-DF2 was 30% off, mostly too low, and misses). Without Au and Ag r²SCAN+rVV10's error is 32%, which would miss. The 31 on bare oxides and graphite were 18% off, which passes (rev-vdW-DF2 was 29% off, and misses). The 20 prefactors of desorption were 1.5 decades off, mostly too high, which only just passes, but is no better than guessing one value for all. The 16 free-energy barriers to a first reaction on metals were 26% off, mostly too low, which misses (rev-vdW-DF2 was 26% off, mostly too low, and misses). The 14 free-energy barriers to a layer's decomposition on metals were 51% off, mostly too high, which misses, and is no better than guessing one value for all (rev-vdW-DF2 was 50% off, and misses). The worst was four times too high, in a perfect layer that left its fragments no free site, and 3 more layers gave no value. The 10 chances that a precursor reacts at a collision were 4.2 decades off, too high in 8, which misses, and is no better than guessing one value for all (rev-vdW-DF2 was 4.0 decades off, too high in 8, and misses). About half of those references are our estimates from the dose that saturates a face, whereas the calculation is for its best site. The 12 chances that H₂ or CH₄ reacts at a collision with a metal were 1.6 decades off, too high in 12, which passes (rev-vdW-DF2 was 1.0 decades off, too high in 10, and passes). The 43 full layers' densities were 27% off, which misses. On metals the outcome was right for 42 of 43 molecules that react on heating, and 18 of 27 that leave whole, which misses. Another 5 of its slowest cases hadn't ended. No rate was checked for a precursor of Mo, Ru or Hf, on a native oxide, or for any precursor on a layer.", "The layer is one packing in a small periodic cell, on an ideal slab, and a missing molecule repeats in every cell. A real layer has a range of gaps, and boundaries and dirt, and can spread aside to make room. A co-reactant can also change it, as by hydrolysing a silane's remaining ligands. So these numbers don't say whether a real film grows. No barrier in a layer has been checked against a measurement.", "Forty cases on layers were searched again, from another seed and with twice the effort. In r²SCAN+rVV10, 76 bound states moved by 0.06 eV on average (5% of the binding), and three were lower by 0.2 to 0.9 eV. 126 reactions' tops moved by 0.15 eV (13% of their mean distance from the gas's level): 12 were lower by 0.2 to 1.3 eV, and 14 higher by 0.2 to 1.0. So the fastest rate at 250 °C moved over a hundredfold on 17 of 75 faces. Both searches share their potentials and their rules for sites, and can miss the same path.", "Outside the rates, energies are electronic ones, extrapolated to no smearing, with no zero-point, thermal or entropy terms and no spin–orbit coupling. They hold for this slab and coverage, and the slab's size wasn't varied for this case.", "These are calculated steps on ideal slabs, and no forecast of whether or where a film grows, even where the methods agree. A rule that we built on such steps called 22 of 50 published cases of selective deposition rightly (44%), where always saying “no selectivity” gets 25.", "The Si₃N₄ slab isn't in its lowest form. The values here count from the slab as it was prepared, unless they say otherwise."], "doubts": ["This is one patch of 1.2 nm² of one glass, whose sites differ from each other and from other patches'. Its top has tetrahedra that share an edge, which may be unusually reactive."], "on_the_full_layer": {"the_layer_alone": {"room_above_the_roomiest_site_Å": 4.1, "gap_eV": {"r²SCAN+rVV10": 3.35, "HSE06-D3(BJ)": 3.76}, "band_edges_from_the_vacuum_eV": {"r²SCAN+rVV10": {"highest_filled": -3.84, "lowest_empty": -0.49}, "HSE06-D3(BJ)": {"highest_filled": -4.42, "lowest_empty": -0.66}}, "dipole_e_Å": 0.84}, "binding": {"value": {"quantity": "adsorption energy of the whole precursor, which is negative where it binds", "eV": {"r²SCAN+rVV10": -1.83, "HSE06-D3(BJ)": -1.96, "optB88-vdW": -1.85, "rev-vdW-DF2": -1.63}, "agreement": "The slab's 4 methods with dispersion agree on the sign, and span 0.33 eV, or 18% of r²SCAN+rVV10's value."}, "held_by": "bonding of its Mo to the face's N, hydrogen bonding of its O to an inhibitor's H and hydrogen bonding of its O to the face's H", "shortest_distances_Å": {"its O to the face's H": 2.27, "its O to an inhibitor's H": 2.04, "its Mo to the face's N": 2.22}, "height_of_its_Mo_above_the_undisturbed_layer's_highest_heavy_atom_Å": -0.8, "bader_charge_of_the_bound_molecule_e": -0.27}, "reactions": [{"sort": "exchange of its Cl with the face's N–H", "equation": "N–H* + MoO₂Cl₂ → N–MoO₂Cl* + HCl"}, {"sort": "an attack at the N that anchors the whole inhibitor, which it carries off", "equation": "[C₄H₁₁N]* + MoO₂Cl₂ → [C₄H₁₁N]·MoO₂Cl₂", "outcome": "DFT converged a saddle. On the way in between the inhibitors, the potential found no hump that lay above both its own top of the reaction and a level 1.1 eV under the gas.", "doubts": ["Some of these results are doubtful; see the notes after them."], "values": [{"quantity": "energy of the saddle, from the layer and the gas apart", "eV": {"r²SCAN+rVV10": -1.08, "HSE06-D3(BJ)": -1.23, "optB88-vdW": -1.15, "rev-vdW-DF2": -0.91}, "agreement": "The slab's 4 methods with dispersion agree on the sign, and span 0.32 eV, or 30% of r²SCAN+rVV10's value."}, {"quantity": "barrier, from the bound precursor to the saddle", "eV": {"r²SCAN+rVV10": 0.75, "HSE06-D3(BJ)": 0.73, "optB88-vdW": 0.7, "rev-vdW-DF2": 0.73}, "agreement": "The slab's 4 methods with dispersion span 0.05 eV, or 7% of r²SCAN+rVV10's value."}, {"quantity": "reaction energy with all the products on the surface, from the layer and the gas apart", "eV": {"r²SCAN+rVV10": -1.55, "HSE06-D3(BJ)": -1.66, "optB88-vdW": -1.59, "rev-vdW-DF2": -1.34}, "agreement": "The slab's 4 methods with dispersion agree on the sign, and span 0.32 eV, or 21% of r²SCAN+rVV10's value."}, {"quantity": "reaction energy with its last product in the gas, from the layer and the gas apart", "eV": {"r²SCAN+rVV10": -0.37, "HSE06-D3(BJ)": -0.29, "optB88-vdW": -0.18, "rev-vdW-DF2": -0.29}, "agreement": "The slab's 4 methods with dispersion agree on the sign, and span 0.19 eV, or 51% of r²SCAN+rVV10's value."}], "states": [{"state": "the reaction's top", "energy_eV": -1.08, "lengths_Å": {"Mo138–N110": 4.79, "N110–Si69": 3.05}, "height_of_its_Mo_above_the_undisturbed_layer's_highest_heavy_atom_Å": -0.5, "bonded_neighbours_Å": {"Si69": "N72 1.69, N50 1.74, N70 1.75, N57 1.79, Si59 2.42", "N110": "H120 1.00, H121 1.01, C109 1.43", "Mo138": "O139 1.69, O140 1.69, Cl142 2.29, Cl141 2.30, N103 2.40"}, "bader_charges_e": {"Si69": 3.18, "N110": -1.24, "Mo138": 2.5}, "gap_eV": {"r²SCAN+rVV10": 0.99, "HSE06-D3(BJ)": 1.94}, "dipole_e_Å": 0.17}, {"state": "the products on the surface", "energy_eV": -1.55, "lengths_Å": {"Mo138–N110": 2.31, "N110–Si69": 3.62}, "height_of_its_Mo_above_the_undisturbed_layer's_highest_heavy_atom_Å": 0.2, "bonded_neighbours_Å": {"Si69": "N72 1.69, N50 1.71, N70 1.73, N57 1.79, Si59 2.41", "N110": "H120 1.02, H121 1.03, C109 1.48, Mo138 2.31", "Mo138": "O139 1.69, O140 1.70, Cl141 2.29, Cl142 2.34, N110 2.31"}, "bader_charges_e": {"Si69": 3.18, "N110": -1.1, "Mo138": 2.51}, "gap_eV": {"r²SCAN+rVV10": 0.74, "HSE06-D3(BJ)": 1.67}, "dipole_e_Å": -0.07}, {"state": "the surface without what leaves", "energy_eV": -0.37, "bonded_neighbours_Å": {"Si69": "N72 1.70, N50 1.72, N70 1.73, N57 1.78, Si59 2.42"}, "bader_charges_e": {"Si69": 3.19}, "gap_eV": {"r²SCAN+rVV10": 3.85, "HSE06-D3(BJ)": 4.36}, "dipole_e_Å": 0.6}], "positions_Å": {"the reaction's top": "N50 0.87 9.53 11.81; N57 3.06 7.95 12.15; Si59 -0.18 8.41 12.69; Si69 2.09 9.19 13.00; N70 2.84 10.71 13.42; N72 0.91 8.58 14.06; N103 1.37 12.65 14.91; C109 3.71 6.93 15.72; N110 3.88 8.29 15.30; H120 3.42 9.04 15.78; H121 4.49 8.50 14.53; Mo138 2.74 12.67 16.88; O139 3.46 12.64 18.40; O140 4.04 12.86 15.81; Cl141 1.48 14.55 17.25; Cl142 1.92 10.53 16.98"}, "notes_on_the_results": {"doubts": ["Its saddle wasn't followed down to the reactants and the products."]}}], "rates": {"celsius": [250, 400, 550], "gas_pressure_Pa": 10, "log10_collisions_with_a_site_per_second": [4.2, 4.2, 4.1], "the_whole_molecule": {"vibrations": "estimated", "entropy_of_adsorption_J_per_mol_K_at_400_C_and_1_bar": -172, "desorption": {"log10_prefactor_per_second_at_400_C": 16.9, "arrhenius_activation_energy_eV_at_400_C": {"r²SCAN+rVV10": 1.75, "rev-vdW-DF2": 1.55, "optB88-vdW": 1.77, "HSE06-D3(BJ)": 1.88}, "log10_rate_constant_per_second": {"r²SCAN+rVV10": [0.1, 3.9, 6.2], "rev-vdW-DF2": [2.0, 5.3, 7.4], "optB88-vdW": [-0.1, 3.7, 6.1], "HSE06-D3(BJ)": [-1.2, 2.9, 5.4], "spread": [3.2, 2.4, 2.0]}}, "log10_share_of_sites_taken_if_it_did_not_react": {"r²SCAN+rVV10": [0.0, -0.2, -2.1], "rev-vdW-DF2": [0.0, -1.2, -3.3], "optB88-vdW": [0.0, -0.1, -2.0], "HSE06-D3(BJ)": [0.0, 0.0, -1.3], "spread": [0.0, 1.2, 2.0]}}, "reactions": [{"equation": "N–H* + MoO₂Cl₂ → N–MoO₂Cl* + HCl"}, {"equation": "[C₄H₁₁N]* + MoO₂Cl₂ → [C₄H₁₁N]·MoO₂Cl₂, where the inhibitor's group is in square brackets", "vibrations": "calculated and estimated", "over_its_transition_state_from_the_bound_molecule": {"log10_prefactor_per_second_at_400_C": 13.2, "arrhenius_activation_energy_eV_at_400_C": {"r²SCAN+rVV10": 0.81, "rev-vdW-DF2": 0.79, "optB88-vdW": 0.76, "HSE06-D3(BJ)": 0.79}, "log10_rate_constant_per_second": {"r²SCAN+rVV10": [5.4, 7.1, 8.3], "rev-vdW-DF2": [5.7, 7.3, 8.4], "optB88-vdW": [5.9, 7.5, 8.6], "HSE06-D3(BJ)": [5.7, 7.3, 8.4], "spread": [0.5, 0.4, 0.3]}}, "log10_reverse_rate_constant_per_second": {"r²SCAN+rVV10": [8.1, 9.2, 10.0], "rev-vdW-DF2": [8.5, 9.5, 10.2], "optB88-vdW": [8.5, 9.5, 10.2], "HSE06-D3(BJ)": [8.6, 9.6, 10.3], "spread": [0.5, 0.4, 0.3]}, "desorption_of_its_by_product": {"log10_prefactor_per_second_at_400_C": 18.6, "arrhenius_activation_energy_eV_at_400_C": {"r²SCAN+rVV10": 1.1, "rev-vdW-DF2": 0.97, "optB88-vdW": 1.32, "HSE06-D3(BJ)": 1.28}, "log10_rate_constant_per_second": {"r²SCAN+rVV10": [8.1, 10.4, 11.9], "rev-vdW-DF2": [9.3, 11.4, 12.7], "optB88-vdW": [5.9, 8.8, 10.6], "HSE06-D3(BJ)": [6.2, 9.0, 10.8], "spread": [3.4, 2.6, 2.1]}}, "log10_chance_that_a_colliding_molecule_reacts_before_it_leaves": {"r²SCAN+rVV10": [0.0, 0.0, 0.0], "rev-vdW-DF2": [0.0, 0.0, 0.0], "optB88-vdW": [0.0, 0.0, 0.0], "HSE06-D3(BJ)": [0.0, 0.0, 0.0], "spread": [0.0, 0.0, 0.0]}, "log10_rate_per_site_per_second_if_it_were_the_only_reaction": {"r²SCAN+rVV10": [4.2, 4.2, 4.1], "rev-vdW-DF2": [4.2, 4.2, 4.1], "optB88-vdW": [3.3, 4.2, 4.1], "HSE06-D3(BJ)": [3.3, 4.2, 4.1], "spread": [0.9, 0.0, 0.0]}}]}}, "on_the_layer_with_one_molecule_missing": {"the_layer_alone": {"room_above_the_roomiest_site_Å": 5.8, "gap_eV": {"r²SCAN+rVV10": 3.78, "HSE06-D3(BJ)": 4.31}, "band_edges_from_the_vacuum_eV": {"r²SCAN+rVV10": {"highest_filled": -4.38, "lowest_empty": -0.6}, "HSE06-D3(BJ)": {"highest_filled": -4.97, "lowest_empty": -0.66}}, "dipole_e_Å": 0.58}, "binding": {"value": {"quantity": "adsorption energy of the whole precursor, which is negative where it binds", "eV": {"r²SCAN+rVV10": -1.69, "HSE06-D3(BJ)": -1.87, "optB88-vdW": -1.67, "rev-vdW-DF2": -1.48}, "agreement": "The slab's 4 methods with dispersion agree on the sign, and span 0.39 eV, or 23% of r²SCAN+rVV10's value."}, "held_by": "bonding of its Mo to the face's N, hydrogen bonding of its O to the face's H and hydrogen bonding of its Cl to the face's H", "shortest_distances_Å": {"its O to the face's H": 1.81, "its Mo to the face's N": 2.25}, "height_of_its_Mo_above_the_undisturbed_layer's_highest_heavy_atom_Å": -1.4, "bader_charge_of_the_bound_molecule_e": -0.27}, "reactions": [{"sort": "exchange of its Cl with the face's N–H", "equation": "N–H* + MoO₂Cl₂ → N–MoO₂Cl* + HCl"}, {"sort": "an attack at the N that anchors the whole inhibitor, which it carries off", "equation": "[C₄H₁₁N]* + MoO₂Cl₂ → [C₄H₁₁N]·MoO₂Cl₂", "outcome": "DFT converged a saddle, which in the learned potential leads from the whole precursor to the products. On the way in between the inhibitors, the potential found no hump that lay above both its own top of the reaction and a level 1.1 eV under the gas.", "values": [{"quantity": "energy of the saddle, from the layer and the gas apart", "eV": {"r²SCAN+rVV10": 0.35, "HSE06-D3(BJ)": 0.28, "optB88-vdW": 0.2, "rev-vdW-DF2": 0.38}, "agreement": "The slab's 4 methods with dispersion agree on the sign, and span 0.18 eV, or 51% of r²SCAN+rVV10's value."}, {"quantity": "barrier, from the bound precursor to the saddle", "eV": {"r²SCAN+rVV10": 2.04, "HSE06-D3(BJ)": 2.15, "optB88-vdW": 1.87, "rev-vdW-DF2": 1.87}, "agreement": "The slab's 4 methods with dispersion span 0.28 eV, or 14% of r²SCAN+rVV10's value."}, {"quantity": "reaction energy with all the products on the surface, from the layer and the gas apart", "eV": {"r²SCAN+rVV10": -0.22, "HSE06-D3(BJ)": -0.33, "optB88-vdW": -0.4, "rev-vdW-DF2": -0.2}, "agreement": "The slab's 4 methods with dispersion agree on the sign, and span 0.20 eV, or 91% of r²SCAN+rVV10's value."}, {"quantity": "reaction energy with its last product in the gas, from the layer and the gas apart", "eV": {"r²SCAN+rVV10": 0.75, "HSE06-D3(BJ)": 0.86, "optB88-vdW": 0.78, "rev-vdW-DF2": 0.68}, "agreement": "The slab's 4 methods with dispersion agree on the sign, and span 0.18 eV, or 24% of r²SCAN+rVV10's value."}], "states": [{"state": "the reaction's top", "energy_eV": 0.35, "lengths_Å": {"Mo122–N110": 2.78, "N110–Si62": 2.52}, "height_of_its_Mo_above_the_undisturbed_layer's_highest_heavy_atom_Å": -0.2, "bonded_neighbours_Å": {"Si62": "N68 1.63, N94 1.68, N56 1.69", "N110": "H121 1.01, H120 1.02, C109 1.47", "Mo122": "O123 1.68, O124 1.69, Cl125 2.26, Cl126 2.29"}, "bader_charges_e": {"Si62": 3.09, "N110": -1.27, "Mo122": 2.46}, "gap_eV": {"r²SCAN+rVV10": 0.52, "HSE06-D3(BJ)": 1.38}, "dipole_e_Å": 0.16}, {"state": "the products on the surface", "energy_eV": -0.22, "lengths_Å": {"Mo122–N110": 2.27, "N110–Si62": 3.29}, "height_of_its_Mo_above_the_undisturbed_layer's_highest_heavy_atom_Å": -0.4, "bonded_neighbours_Å": {"Si62": "N68 1.63, N56 1.68, N94 1.68", "N110": "H121 1.02, H120 1.02, C109 1.49, Mo122 2.27", "Mo122": "O123 1.68, O124 1.70, N110 2.27, Cl125 2.30, Cl126 2.37"}, "bader_charges_e": {"Si62": 3.08, "N110": -1.11, "Mo122": 2.51}, "gap_eV": {"r²SCAN+rVV10": 1.28, "HSE06-D3(BJ)": 2.26}, "dipole_e_Å": -0.23}, {"state": "the surface without what leaves", "energy_eV": 0.75, "bonded_neighbours_Å": {"Si62": "N68 1.62, N94 1.67, N56 1.68"}, "bader_charges_e": {"Si62": 3.09}, "gap_eV": {"r²SCAN+rVV10": 3.95, "HSE06-D3(BJ)": 4.65}, "dipole_e_Å": 0.32}], "notes_on_the_results": {"doubts": ["The search met a form of the layer that lies 0.36 eV below the one that it was given, and its energies count from that."]}}, {"sort": "exchange of its Cl with the face's N–H, at another place", "equation": "N–H* + MoO₂Cl₂ → N–MoO₂Cl* + HCl"}], "rates": {"celsius": [250, 400, 550], "gas_pressure_Pa": 10, "log10_collisions_with_a_site_per_second": [4.2, 4.2, 4.1], "the_whole_molecule": {"vibrations": "estimated", "entropy_of_adsorption_J_per_mol_K_at_400_C_and_1_bar": -179, "desorption": {"log10_prefactor_per_second_at_400_C": 17.3, "arrhenius_activation_energy_eV_at_400_C": {"r²SCAN+rVV10": 1.54, "rev-vdW-DF2": 1.34, "optB88-vdW": 1.53, "HSE06-D3(BJ)": 1.73}, "log10_rate_constant_per_second": {"r²SCAN+rVV10": [2.4, 5.7, 7.8], "rev-vdW-DF2": [4.4, 7.3, 9.1], "optB88-vdW": [2.5, 5.9, 7.9], "HSE06-D3(BJ)": [0.6, 4.3, 6.7], "spread": [3.8, 3.0, 2.4]}}, "log10_share_of_sites_taken_if_it_did_not_react": {"r²SCAN+rVV10": [0.0, -1.6, -3.7], "rev-vdW-DF2": [-0.4, -3.1, -5.0], "optB88-vdW": [0.0, -1.7, -3.8], "HSE06-D3(BJ)": [0.0, -0.4, -2.6], "spread": [0.4, 2.7, 2.4]}}, "reactions": [{"equation": "N–H* + MoO₂Cl₂ → N–MoO₂Cl* + HCl"}, {"equation": "[C₄H₁₁N]* + MoO₂Cl₂ → [C₄H₁₁N]·MoO₂Cl₂, where the inhibitor's group is in square brackets", "vibrations": "estimated", "over_its_transition_state_from_the_bound_molecule": {"log10_prefactor_per_second_at_400_C": 13.2, "log10_rate_constant_per_second": {"r²SCAN+rVV10": [-7.0, -2.5, 0.4], "rev-vdW-DF2": [-5.3, -1.2, 1.4], "optB88-vdW": [-5.3, -1.2, 1.4], "HSE06-D3(BJ)": [-8.0, -3.3, -0.3], "spread": [2.7, 2.1, 1.7]}}, "log10_rate_per_site_per_second_if_it_were_the_only_reaction": {"r²SCAN+rVV10": [-7.0, -4.1, -3.3], "rev-vdW-DF2": [-5.7, -4.3, -3.5], "optB88-vdW": [-5.3, -2.9, -2.4], "HSE06-D3(BJ)": [-8.0, -3.7, -2.9], "spread": [2.7, 1.4, 1.1]}}, {"equation": "N–H* + MoO₂Cl₂ → N–MoO₂Cl* + HCl, at another place", "note": "A constrained structure stands in for its transition state, so its rate is rough.", "vibrations": "estimated", "over_its_transition_state_from_the_bound_molecule": {"log10_prefactor_per_second_at_400_C": 13.2, "arrhenius_activation_energy_eV_at_400_C": {"r²SCAN+rVV10": 0.59, "rev-vdW-DF2": 0.56, "optB88-vdW": 0.57, "HSE06-D3(BJ)": 0.53}, "log10_rate_constant_per_second": {"r²SCAN+rVV10": [7.6, 8.8, 9.6], "rev-vdW-DF2": [7.9, 9.0, 9.8], "optB88-vdW": [7.8, 9.0, 9.7], "HSE06-D3(BJ)": [8.1, 9.2, 10.0], "spread": [0.5, 0.4, 0.4]}}, "log10_chance_that_a_colliding_molecule_reacts_before_it_leaves": {"r²SCAN+rVV10": [0.0, 0.0, 0.0], "rev-vdW-DF2": [0.0, 0.0, -0.1], "optB88-vdW": [0.0, 0.0, 0.0], "HSE06-D3(BJ)": [0.0, 0.0, 0.0], "spread": [0.0, 0.0, 0.1]}, "log10_rate_per_site_per_second_if_it_were_the_only_reaction": {"r²SCAN+rVV10": [4.2, 4.2, 4.1], "rev-vdW-DF2": [4.2, 4.1, 4.0], "optB88-vdW": [4.2, 4.2, 4.1], "HSE06-D3(BJ)": [4.2, 4.2, 4.1], "spread": [0.0, 0.1, 0.1]}}]}}, "run_times": ["annealing of the layer with the learned potential PET-MAD and D3(BJ), 2 runs (121 to 137 atoms): 511 to 518 s each on 16 vCPUs (AMD EPYC).", "search for the precursor's poses on the layer with the learned potential PET-MAD and D3(BJ), 2 runs (126 to 142 atoms): 585 to 587 s each on 16 vCPUs (AMD EPYC, Intel Xeon).", "search for the precursor's reaction in the layer with the learned potential PET-MAD and D3(BJ), 5 runs (126 to 142 atoms): 1,874 to 2,852 s each on 16 vCPUs (AMD EPYC, Intel Xeon).", "r²SCAN+rVV10 relaxation of a molecule in the DFT code, with the learned potential PET-MAD choosing the steps, 3 runs (2 to 21 atoms): 15 to 143 s each on 8 vCPUs (AMD EPYC, Intel Xeon).", "r²SCAN+rVV10 single point of a molecule in the DFT code, with a search for lower electronic states, 3 runs (2 to 21 atoms): 16 to 290 s each on 8 vCPUs (AMD EPYC, Intel Xeon).", "r²SCAN+rVV10 relaxation, with the learned potential PET-MAD choosing the steps, 26 runs (105 to 142 atoms): 18 to 205 s each on 16 vCPUs (AMD EPYC, Intel Xeon).", "anneals by molecular dynamics, and relaxations with a learned potential, and not DFT, 7 runs (126 to 142 atoms): 58 to 209 s each on one shared H100.", "r²SCAN+rVV10 single point, with a search for lower electronic states, 18 runs (105 to 142 atoms): 37 to 383 s each on 16 vCPUs (AMD EPYC, Intel Xeon).", "r²SCAN+rVV10 search for a saddle in the DFT code, with the learned potential PET-MAD choosing the steps, 7 runs (126 to 142 atoms): 56 to 3,246 s each on 16 vCPUs (AMD EPYC, Intel Xeon).", "rev-vdW-DF2 single point, with a search for lower electronic states, 3 runs (121 to 137 atoms): 28 to 37 s each on 16 vCPUs (AMD EPYC).", "optB88-vdW single point, with a search for lower electronic states, 3 runs (121 to 137 atoms): 29 to 103 s each on 16 vCPUs (AMD EPYC, Intel Xeon).", "HSE06-D3(BJ) single point, with a search for lower electronic states, 3 runs (121 to 137 atoms): 13 to 18 s each on one H100.", "rev-vdW-DF2 single point of a molecule in the DFT code, with a search for lower electronic states, 3 runs (2 to 21 atoms): 15 to 91 s each on 8 vCPUs (AMD EPYC, Intel Xeon).", "optB88-vdW single point of a molecule in the DFT code, with a search for lower electronic states, 3 runs (2 to 21 atoms): 11 to 82 s each on 8 vCPUs (AMD EPYC, Intel Xeon).", "HSE06-D3(BJ) single point of a molecule in the DFT code, with a search for lower electronic states, 2 runs (2 to 5 atoms): 14 to 23 s each on 8 vCPUs (AMD EPYC).", "HSE06-D3(BJ) single point of a molecule in the DFT code, with a search for lower electronic states (21 atoms): 11 s on one H100.", "rev-vdW-DF2 single points on 6 structures in the DFT code, with a search for lower electronic states (142 atoms): 182 s on 16 vCPUs (AMD EPYC).", "optB88-vdW single points on 6 structures in the DFT code, with a search for lower electronic states (142 atoms): 189 s on 16 vCPUs (AMD EPYC).", "HSE06-D3(BJ) single points on 6 structures in the DFT code, with a search for lower electronic states (142 atoms): 83 s on one H100.", "r²SCAN+rVV10 force constants by finite differences in the DFT code, 4 runs (121 to 142 atoms): 422 to 1,053 s each on 16 vCPUs (AMD EPYC, Intel Xeon).", "r²SCAN+rVV10 force constants by finite differences in the DFT code (5 atoms): 143 s on 8 vCPUs (AMD EPYC).", "r²SCAN+rVV10 relaxation of a molecule in the DFT code, with the learned potential PET-MAD choosing the steps (21 atoms): 41 s on 16 vCPUs (AMD EPYC).", "r²SCAN+rVV10 single point of a molecule in the DFT code, with a search for lower electronic states (21 atoms): 163 s on 16 vCPUs (Intel Xeon).", "rev-vdW-DF2 single point of a molecule in the DFT code, with a search for lower electronic states (21 atoms): 22 s on 16 vCPUs (AMD EPYC).", "optB88-vdW single point of a molecule in the DFT code, with a search for lower electronic states (21 atoms): 37 s on 16 vCPUs (Intel Xeon).", "HSE06-D3(BJ) single point of a molecule in the DFT code, with a search for lower electronic states (21 atoms): 45 s on 16 vCPUs (AMD EPYC).", "rev-vdW-DF2 single points on 7 structures in the DFT code, with a search for lower electronic states (126 atoms): 705 s on 16 vCPUs (Intel Xeon).", "optB88-vdW single points on 7 structures in the DFT code, with a search for lower electronic states (126 atoms): 205 s on 16 vCPUs (AMD EPYC).", "HSE06-D3(BJ) single points on 7 structures in the DFT code, with a search for lower electronic states (126 atoms): 96 s on one H100.", "r²SCAN+rVV10 held relaxation, with the learned potential PET-MAD choosing the steps (126 atoms): 122 s on 16 vCPUs (Intel Xeon).", "rev-vdW-DF2 single points on 9 structures in the DFT code, with a search for lower electronic states (126 atoms): 784 s on 16 vCPUs (Intel Xeon).", "optB88-vdW single points on 9 structures in the DFT code, with a search for lower electronic states (126 atoms): 300 s on 16 vCPUs (AMD EPYC).", "HSE06-D3(BJ) single points on 9 structures in the DFT code, with a search for lower electronic states (126 atoms): 3,701 s on 16 vCPUs (Intel Xeon)."]}